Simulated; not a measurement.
{"formula": "Lu5Ge3", "space_group": "P6_3/mcm", "property": "relaxed structure and ground state", "method": {"name": "LDA", "program": "dft", "in_general": "The crystal is relaxed with density functional theory in a plane-wave PAW code, using LDA, the local density approximation, with spin. DFT starts from a learned potential's guess (PET-MAD or PET-OMat) where that lies near the starting structure, and from the starting structure too where the guess goes far. A few collinear magnetic orders are tried wherever a moment survives, and the relaxation keeps the starting symmetry unless such an order lowers it. All this is at 0 K, for perfectly ordered crystals, without zero-point energy, spin–orbit coupling, a Hubbard U or long-range dispersion forces.", "caveats": ["Its PAW files were made for PBE, and in tests two programs' LDA formation energies typically differed by 0.01 eV per atom, and by 0.02 in oxides."]}, "structure": {"cell": {"a": 8.092, "c": 6.028}, "sites": [["Lu", "4d", "1/3", "2/3", 0], ["Lu", "6g", 0.2402, 0, 0.25], ["Ge", "6g", 0.6055, 0, 0.25]], "relaxed_in": "LDA", "starting_structure": "a calculated one from the Materials Project", "before_relaxation": {"space_group": "P6_3/mcm", "cell": {"a": 8.233, "c": 6.204}, "sites": [["Lu", "4d", "1/3", "2/3", 0], ["Lu", "6g", 0.2412, 0, 0.25], ["Ge", "6g", 0.6064, 0, 0.25]]}}, "values": {"volume_Å3_per_atom": 21.36, "density_g_per_cm3": 10.62, "formation_energy_eV_per_atom": -0.833, "band_gap_eV": 0.0, "magnetic_order": "none"}, "notes_on_the_results": {"notes": ["Relaxed Lu₅Ge₃: space group P6_3/mcm, 16 atoms in the primitive cell, 21.36 Å³ per atom, 10.62 g/cm³", "Neighbours: Lu1 has 6 Ge at 2.91 Å and 8 Lu (2 at 3.01 and 6 at 3.49 Å). Lu2 has 5 Ge (2 at 2.79, 1 at 2.96 and 2 at 3.26 Å) and 10 Lu (2 at 3.37, 4 at 3.49 and 4 at 3.59 Å). Ge has 9 Lu at 2.79 to 3.26 Å. The shortest Ge–Ge distance is 3.46 Å.", "Formation energy: −0.833 eV per atom, from hcp Lu (space group P6_3/mmc) and Ge (space group Fd-3m).", "Magnetism: no moments. No lower state came from starting with parallel spins.", "Band gap (LDA): none, so it is a metal. The density of states at the Fermi level, averaged over about 0.1 eV, is 0.44 per eV per atom."]}, "run_times": {"this_calculation": ["LDA single point, 5 runs (16 atoms): from 11 s (150 k-points, light settings) to 22 s (288 k-points) on 4 vCPUs (AMD EPYC), summing to 83 s.", "LDA relaxation (16 atoms, 150 k-points, 5 steps): 26 s on 16 vCPUs (Intel Xeon).", "LDA single point with band energies (16 atoms, 175 k-points, bands at 78 k-points): 28 s on 16 vCPUs (Intel Xeon).", "Together these used 20 vCPU-minutes."]}}